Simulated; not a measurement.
{"formula": "CaIrSiO6", "space_group": "P-31c", "property": "relaxed structure and formation energy", "method": {"name": "r²SCAN", "program": "our DFT code", "known_error": "On oxides and halides in our tests, it missed measured formation enthalpies by 0.07 eV per atom and volumes by 1% on average. Its competing phases and elements may have used any of our builds. Put on one zero, their energies agreed within 0.13 meV per atom in nine of ten, but about one magnetic run in fifty ended in another state."}, "notes": ["A learned potential took the relaxation's first steps, and DFT finished it. No distortion of lower symmetry was looked for, except any that an order of spins or orbitals brings, so the crystal may be unstable against one.", "The values with spin–orbit coupling rest on a further run, with no atom moved and the spins started along c. All the others leave it out. In our tests on six compounds, our DFT code and VASP differed by 0.01 eV per atom on average in the coupling's effect on the formation energy.", "The hull is built from a list of measured and predicted phases of these elements, in the same method. Most of those were relaxed by a learned potential and then loosely by DFT, which in a few left the potential's cell as it was.", "In our tests the cohesive energies of 22 transition metals missed by 0.4 eV per atom on average, and a compound carries its elements' errors in proportion.", "The formation energy is relative to fcc Ca, fcc Ir, diamond Si and O₂ molecules.", "Our list of phases has no other structure of this formula, so none was compared.", "Its gap is called direct or indirect in the zone of the magnetic cell, which is twice as large as the crystal's primitive cell and folds its bands.", "The magnetic orders were compared without spin–orbit coupling, which is strong on Ir, and can change which is lowest.", "r²SCAN can choose the wrong magnetic order, or give one to a crystal that really has none."], "caution": "Some of these results are doubtful; see the notes after them.", "values": {"formation_energy_eV_per_atom": -2.067, "energy_above_hull_meV_per_atom": 73, "cohesive_energy_eV_per_atom": 5.5, "band_gap_eV": 0.53, "gap_is_direct": false, "least_direct_gap_eV": 0.62, "density_g_per_cm3": 5.61, "volume_Å3_per_atom": 11.71, "magnetic_order": "antiferromagnetic", "net_moment_μB_per_formula_unit": 0.0, "formation_energy_with_spin_orbit_eV_per_atom": -2.077, "band_gap_with_spin_orbit_eV": 0.5, "dimensions_of_bonding": 3, "is_polar": false, "nearest_neighbours_Å": {"Si–O": 1.79, "Ir–O": 1.93, "Ca–O": 2.36}, "neighbours": {"Ca": "6 O at 2.36 Å [CaO₆ octahedron, angles 84 to 96°]", "Ir": "6 O at 1.93 Å [IrO₆ octahedron, angles 76 to 95°]", "Si": "6 O at 1.79 Å [SiO₆ octahedron, angles 84 to 94°]", "O": "1 Si at 1.79 Å, 1 Ir at 1.93 Å (Si–O–Ir 100°) and 1 Ca at 2.36 Å"}, "shortest_distances_of_other_pairs_Å": {"Ir–Si": 2.84, "Ca–Ir": 3.79, "Ca–Si": 3.79}, "lowest_mixture_of_other_formulas": [{"formula": "CaSiO3", "space_group": "P-1", "share_of_atoms": 0.556, "formation_energy_eV_per_atom": -3.277, "structure_is_from": "the Materials Project"}, {"formula": "IrO2", "space_group": "P4_2/mnm", "share_of_atoms": 0.333, "formation_energy_eV_per_atom": -0.949, "structure_is_from": "the Materials Project"}, {"formula": "O2", "space_group": "C2/m", "share_of_atoms": 0.111, "formation_energy_eV_per_atom": -0.028, "structure_is_from": "the Materials Project"}], "energy_above_that_mixture_meV_per_atom": 73}, "structure": {"cell": {"a": 4.924, "c": 10.038}, "sites": [["Ca", "2b", 0, 0, 0], ["Ir", "2c", "1/3", "2/3", 0.25], ["Si", "2d", "2/3", "1/3", 0.25], ["O", "12i", 0.0218, 0.3805, 0.65]], "relaxed_in": "r²SCAN", "before_relaxation": {"source": "a calculated one from the Alexandria database", "space_group": "P-31c", "cell": {"a": 4.987, "c": 10.136}, "sites": [["Ca", "2b", 0, 0, 0], ["Ir", "2c", "1/3", "2/3", 0.25], ["Si", "2d", "2/3", "1/3", 0.25], ["O", "12i", 0.0231, 0.3823, 0.6495]]}}, "notes_on_the_results": {"notes": ["Through its 6 O, Ca shares corners with 6 Ir and 6 Si. Through its 6 O, Ir shares edges with 3 Si, and corners with 6 Ca. Through its 6 O, Si shares edges with 3 Ir, and corners with 6 Ca.", "The magnetic order is undecided, since the states that were compared may fill their orbitals differently.", "Without a U, the gap in r²SCAN of a compound with moments on an open d shell can be several times too narrow."]}, "run_times": {"relaxation_and_ground_state": ["The learned potential PET-MAD, first guess at the structure, which DFT may not use (18 atoms): 12 s on 4 vCPUs (AMD EPYC).", "Our DFT code, r²SCAN single point, 2 runs (18 atoms): 10 s (48 k-points, spin-polarised) and 12 s (196 k-points, light settings) on 4 vCPUs (AMD EPYC).", "Our DFT code, r²SCAN single point, 10 runs (spin-polarised): from 5 s (18 atoms, 192 k-points, light settings) to 24 s (36 atoms, 96 k-points, light settings) on 16 vCPUs (AMD EPYC), summing to 2.7 min.", "Our DFT code, r²SCAN relaxation, 2 runs (spin-polarised): 24 s (18 atoms, 256 k-points, 6 steps) and 28 s (36 atoms, 54 k-points, 5 steps) on 16 vCPUs (AMD EPYC).", "Our DFT code, r²SCAN single point with band energies, 4 runs (36 atoms, spin-polarised): from 26 s (36 k-points, bands at 14 k-points) to 63 s (96 k-points, bands at 121 k-points) on 16 vCPUs (AMD EPYC), summing to 2.8 min.", "Our DFT code, r²SCAN+SOC single point with band energies (36 atoms, 36 k-points, bands at 14 k-points): 63 s on 16 vCPUs (AMD EPYC).", "Together these used 2.0 vCPU-hours."]}}